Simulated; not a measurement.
{"formula": "YPd", "space_group": "Cmcm", "property": "surface energy and work function", "of": {"face": "(1 1 0)", "termination": "Y, with Pd at 0.97 Å beneath it as cut"}, "method": {"name": "r²SCAN on a slab", "program": "dft", "known_error": "In our r²SCAN tests, work functions were 0.2 eV too low on average and up to 0.7 (37 faces of 16 crystals), and five elements' mean surface energies within 21% of measurement; compounds' are untested."}, "notes": ["The surface stress is rough: in our test on one face of a metal, it went from 0.8 to 1.9 N/m with the mesh and the thickness.", "The cut breaks 23.6 Y–Pd (2.98 to 3.00 Å) and 7.9 Y–Y (3.67 Å) bonds per nm², for the two new faces together.", "The slab is bare and stoichiometric. A learned potential (PET-OMat) chose its cut and starting positions, from which r²SCAN relaxed it. A reconstruction may have been missed, and no other thickness was tried."], "values": {"surface_energy_J_per_m2": 1.37, "work_function_eV": 2.54, "tensile_surface_stress_averaged_over_directions_N_per_m": 1.5, "outer_atoms_move_out_from_slab_middle_A": {"Y": -0.17}}, "structure": {"cell": {"a": 3.726, "b": 10.484, "c": 4.568}, "sites": [["Y", "4c", 0, 0.1371, 0.25], ["Pd", "4c", 0, 0.4146, 0.25]], "relaxed_in": "r²SCAN", "starting_structure": "a calculated one from the Materials Project", "slab": {"atoms": 20, "thickness_A": 17.6, "surface_cell": {"a": 4.57, "b": 5.56, "gamma": 90.0}}}, "ground_state": {"method": "r²SCAN", "program": "dft", "energy_above_hull_meV_per_atom": 0, "magnetic_order": "none"}, "notes_on_the_results": {"notes": ["Another cut of this face gives 1.32 J/m²."]}, "run_times": {"this_property": ["The learned potential PET-OMat, first guess at the structure, which DFT may not use (4 atoms): 8 s on 4 vCPUs (Intel Xeon).", "The learned potential PET-OMat, screening and relaxations of candidate slabs, 3 runs (at most 112 atoms): from 20 s (1 face) to 63 s (13 faces) on 16 vCPUs (Intel Xeon), summing to 1.8 min.", "r²SCAN relaxation in a fixed cell, 4 runs (cell with vacuum): from 15 s (12 atoms, 80 k-points, 4 steps) to 30 s (20 atoms, 56 k-points, 5 steps) on 16 vCPUs (AMD EPYC), summing to 90 s.", "r²SCAN single point, 4 runs (cell with vacuum): from 19 s (12 atoms, 180 k-points) to 35 s (20 atoms, 120 k-points) on 16 vCPUs (AMD EPYC), summing to 1.8 min.", "r²SCAN single point, 3 runs (4 atoms): from 26 s (15×15×15 k-mesh) to 37 s (2,340 k-points) on 4 vCPUs (AMD EPYC), summing to 96 s.", "Together these used 88 vCPU-minutes.", "These runs were for 4 cuts of its faces together."]}}